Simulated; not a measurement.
{"subject": "A step of wet etching: the Si–P bond of SiH₂(OH)–PH₂, attacked in water by OH⁻ with N(CH₃)₄⁺, with 3 further water molecules", "context": "The cluster is a free molecule that stands for one site of phosphorus-doped silicon, with no lattice to hold it. The etchant is met in concentrated TMAH. Clusters and etchants are crossed systematically, so this needn't be a workable etch, and one step's rate isn't a film's etch rate.", "cluster_smiles": "O[SiH2:1][PH2:2]", "etchant_smiles": "[OH-:3].C[N+](C)(C)C", "numbered_atoms": "1 is the centre, 2 leaves it, and 3 or an atom like it attacks. Protons on N, O, S and halogens are free to move, so the names are of the starting forms.", "total_charge": 0, "method": {"search": "A learned potential (OrbMol-v2), with a correction for the solvent that we fitted to DFT, searched at random for the complexes, intermediates and saddles, with protons passing directly or by way of the other molecules. It kept only paths on which the named etchant breaks the named bond, though a water may bind the centre too, and which leave the cluster's other bonds whole. So an attack by another of the molecules, on another bond or on a capping group may be faster. Most of that search ran on a quicker network that we taught to copy the potential, which then refined the lowest. All structures are closed shells, so no path by way of radicals, or of the solid's own electrons and holes, was searched.", "structures_and_vibrations": "B3LYP-D4 in PySCF, in a C-PCM continuum of water with SMD's radii (but at least 2 Å for metals), then converged the lowest candidates, followed each saddle downhill to both its ends by relaxations in short steps, and gave the vibrations, by differences of its forces. Its basis is def2-SVP on H to F, and def2-TZVP on heavier atoms without the main groups' f functions, with diffuse functions on N, chalcogens and halogens. Every structure, vibration and energy here is from DFT or beyond. ", "energies": "Final energies are single points by PySCF, in the def2-TZVPD basis with density fitting, in SMD's continuum of water at 25 °C, with SMD18's radii for Br and I and at least 2 Å for each metal. Elements past Kr have def2's scalar-relativistic core potentials, and there is no other relativity, no spin–orbit coupling and no counterpoise correction. The second continuum is C-PCM, with 1.2 times the van der Waals radii (1.32 Å for H, and at least 2.4 Å for metals) and no surface tensions. The values in a vacuum are on the same structures. There most ions with two or more negative charges don't bind their last electrons, which only the basis holds in. CCSD(T) is a composite estimate of its basis limit in a vacuum, with ωB97M-V's solvation energy added: Hartree–Fock in quadruple zeta, MP2's correlation extrapolated from triple and quadruple zeta (both by PySCF), and Psi4's DLPNO-CCSD(T) less its local MP2 in triple zeta, with its normal cut-offs, but for a tight one on pairs and looser ones on triples. The bases are jun-cc-pV(n+d)Z for H, B to F and Al to Cl, cc-pwCVnZ for the d block, and aug-cc-pwCVnZ less its highest diffuse shell for the heavier p block, with core potentials from Cu on. The d block's outer cores and the heavier p block's d shells are correlated, and other cores are frozen. On 14 small reactions of ours, the local approximation was 0.014 eV (0.6% of their mean size) from canonical CCSD(T) on average, and at most 0.04 eV (3%), and bound every complex a little too weakly.", "charges_and_bond_orders": "Charges, Wiberg's bond orders (both in intrinsic atomic orbitals) and frontier levels are ωB97M-V's in SMD. Atoms are numbered by their lines in that point's own structure, and angles are in degrees.", "free_energies": "A free energy adds to each method's energy the zero-point and thermal terms of a rigid rotor and harmonic oscillator, with Grimme's free-rotor entropy for soft modes, at 1 mol/L. Each state is the lowest arrangement that was found for it, with no symmetry number or entropy of conformers, so values are for one bond. Changes of conformer and of hydrogen bonds, the moves of protons away from an intermediate's centre or within the reactants' and products' complexes, and a metal's uptake of water are all taken to be fast.", "barriers_and_rates": "The barrier is the largest rise in free energy along the path, from the separate reactants, their complex, or any intermediate that is reached before that rise's top. B3LYP-D4, with estimated thermal terms, judges which minima off the path are so reached. But where such a minimum seemed deep enough to raise the barrier, and its way in lay within about 30 kJ/mol of that top, ωB97M-V at 25 °C settles it for all methods. Every method's barrier is along the path that is lowest by ωB97M-V, which needn't be its own lowest. Rates are Eyring's, with no tunnelling or recrossing. The continuum is that of pure water at 25 °C at every temperature, which is a rough stand-in for a hot or concentrated bath, and its own entropy is counted in the energy. Bringing molecules together costs a gas's entropy here, so a barrier from the separate reactants probably grows too fast with temperature, by roughly 15 kJ/mol in 100 K, and these rates give no reliable activation energy."}, "known_errors": "These calculations missed their check against measurements, in every method. On 31 measured rates of molecules in water, ωB97M-V's barriers are 13 kJ/mol (17%) off on average, which is over a hundredfold in rate. It orders 49 of 53 clearly different pairs of molecules' rates rightly, but its differences are about as far off as the measured ones are large. Against 19 etch rates of Si, Ge and their compounds, each taken as one site's barrier, it's 27 kJ/mol (30%) off, and orders only 16 of 21 clear pairs rightly, so it doesn't predict selectivities. Its 22 activation energies are 30 kJ/mol (51%) too low on average. No molecule tested an oxidation, fluoride's attack on Si, or any bond of Si or Ge but Si–O, and nothing tested HfO₂, ZrO₂, a low-k film or any III–V compound but AlN. Water's own path also runs in such a bath, so a barrier above water's doesn't mean that this etchant slows the step. In our own tests, three new searches in place of the one, with an earlier and less thorough way of following them up, moved 102 barriers by 4 kJ/mol (6%) on average, 13 of them by over 10, and by at most 26. Converging and vibrating the structures again in a triple-zeta basis on every atom moved 21 smaller cases' barriers by 1.2 kJ/mol (1.4%) on average, and by at most 4. The forces leave out the grid's response. Adding it, on a finer grid, moved 34 structures' free energies by 0.3 kJ/mol on average (0.4% of a typical barrier), and by at most 3.", "separate_reactants": {"about": "The zero of every level is the cluster alone at 1 mol/L, and the etchant together with its waters at 1 mol/L, each in the continuum. That leaves out the coming together of C₄H₁₂N⁺ and OH⁻ from a dilute bath, whose free energy is +6 kJ/mol by ωB97M-V at 1 mol/L, from three waters round each.", "cluster": {"centre": "Si2", "centre's_charge": 1.01, "centre's_neighbours": [{"atoms": "Si2–P3", "group": "PH₂, which leaves", "length_ang": 2.26, "bond_order": 0.98, "charge": -0.17}, {"atoms": "Si2–O1", "group": "OH", "length_ang": 1.663, "bond_order": 0.74, "charge": -0.91, "hydrogen_bonds_accepted": 0, "angle_from_the_leaving_atom": 115}, {"atoms": "Si2–H5", "group": "H", "length_ang": 1.486, "bond_order": 0.89, "charge": -0.18, "angle_from_the_leaving_atom": 107}, {"atoms": "Si2–H6", "group": "H", "length_ang": 1.48, "bond_order": 0.92, "charge": -0.16, "angle_from_the_leaving_atom": 109}], "highest_filled_eV": -9.436, "lowest_empty_eV": 1.012}, "etchant_with_its_waters": {"molecules": "C₄H₁₂N⁺ + OH⁻ + 3 H₂O", "highest_filled_eV": -9.823}}, "mechanism": "associative: the centre takes a new group, and the bond breaks afterwards", "lowest_path_found": [{"point": "the reactants' complex", "molecules": "C₄H₁₂N⁺ + SiH₄PO⁻ + 4 H₂O", "free_energy_at_25_C_kJ_per_mol": {"ωB97M-V": -19.8, "PBE0-D3(BJ)": -20.4, "r²SCAN-D4": -22.6, "LC-ωPBE-D3(BJ)": -16.7, "ωB97M-V in C-PCM": -27.2}, "energy_without_thermal_terms_by_ωB97M-V_kJ_per_mol": -77.7, "centre": "Si2", "centre's_charge": 1.0, "centre's_neighbours": [{"atoms": "Si2–P3", "group": "PH₂, which leaves", "length_ang": 2.286, "bond_order": 0.91, "charge": -0.22}, {"atoms": "Si2–O1", "group": "O", "length_ang": 1.608, "bond_order": 0.91, "charge": -1.03, "hydrogen_bonds_accepted": 3, "angle_from_the_leaving_atom": 111}, {"atoms": "Si2–H14", "group": "H", "length_ang": 1.497, "bond_order": 0.88, "charge": -0.2, "angle_from_the_leaving_atom": 104}, {"atoms": "Si2–H15", "group": "H", "length_ang": 1.496, "bond_order": 0.86, "charge": -0.21, "angle_from_the_leaving_atom": 109}]}, {"point": "saddle 1", "what": "Between the two ends of its descents, Si2–O4 forms and H13 moves from O4 to O1.", "unstable_mode_per_cm": "139i", "that_mode_mostly_changes": ["Si2–O4"], "free_energy_at_25_C_kJ_per_mol": {"ωB97M-V": 33.5, "PBE0-D3(BJ)": 37.2, "r²SCAN-D4": 32.8, "LC-ωPBE-D3(BJ)": 38.7, "ωB97M-V in C-PCM": 24.2}, "energy_without_thermal_terms_by_ωB97M-V_kJ_per_mol": -31.9, "centre": "Si2", "centre's_charge": 0.99, "centre's_neighbours": [{"atoms": "Si2–P3", "group": "PH₂, which leaves", "length_ang": 2.267, "bond_order": 0.93, "charge": -0.19}, {"atoms": "Si2–O1", "group": "OH", "length_ang": 1.672, "bond_order": 0.73, "charge": -0.91, "hydrogen_bonds_accepted": 0, "angle_from_the_leaving_atom": 117}, {"atoms": "Si2–O4", "group": "OH", "length_ang": 2.494, "bond_order": 0.15, "charge": -0.92, "hydrogen_bonds_accepted": 2, "angle_from_the_leaving_atom": 80}, {"atoms": "Si2–H14", "group": "H", "length_ang": 1.502, "bond_order": 0.86, "charge": -0.22, "angle_from_the_leaving_atom": 103}, {"atoms": "Si2–H15", "group": "H", "length_ang": 1.483, "bond_order": 0.88, "charge": -0.19, "angle_from_the_leaving_atom": 115}]}, {"point": "intermediate 1", "what": "an adduct", "molecules": "C₄H₁₂N⁺ + SiH₆PO₂⁻ + 3 H₂O", "free_energy_at_25_C_kJ_per_mol": {"ωB97M-V": -5.4, "PBE0-D3(BJ)": -1.8, "r²SCAN-D4": -1.6, "LC-ωPBE-D3(BJ)": 2.3, "ωB97M-V in C-PCM": -17.5}, "energy_without_thermal_terms_by_ωB97M-V_kJ_per_mol": -71.3, "centre": "Si2", "centre's_charge": 1.13, "centre's_neighbours": [{"atoms": "Si2–P3", "group": "PH₂, which leaves", "length_ang": 2.498, "bond_order": 0.65, "charge": -0.41}, {"atoms": "Si2–O1", "group": "OH", "length_ang": 1.709, "bond_order": 0.65, "charge": -0.88, "hydrogen_bonds_accepted": 1, "angle_from_the_leaving_atom": 92}, {"atoms": "Si2–O11", "group": "OH", "length_ang": 1.774, "bond_order": 0.53, "charge": -0.91, "hydrogen_bonds_accepted": 1, "angle_from_the_leaving_atom": 174}, {"atoms": "Si2–H14", "group": "H", "length_ang": 1.493, "bond_order": 0.85, "charge": -0.23, "angle_from_the_leaving_atom": 87}, {"atoms": "Si2–H15", "group": "H", "length_ang": 1.492, "bond_order": 0.84, "charge": -0.23, "angle_from_the_leaving_atom": 85}]}, {"point": "saddle 2", "what": "Between the two ends of its descents, Si2–P3 breaks.", "unstable_mode_per_cm": "109i", "that_mode_mostly_changes": ["Si2–P3"], "free_energy_at_25_C_kJ_per_mol": {"ωB97M-V": -5.8, "PBE0-D3(BJ)": 3.2, "r²SCAN-D4": 4.6, "LC-ωPBE-D3(BJ)": 8.1, "ωB97M-V in C-PCM": -19.4}, "energy_without_thermal_terms_by_ωB97M-V_kJ_per_mol": -64.0, "note": "By ωB97M-V, with the thermal terms, it lies under a neighbouring minimum, and so is no barrier from that side.", "centre": "Si2", "centre's_charge": 1.29, "centre's_neighbours": [{"atoms": "Si2–P3", "group": "PH₂, which leaves", "length_ang": 3.096, "bond_order": 0.25, "charge": -0.68}, {"atoms": "Si2–O1", "group": "OH", "length_ang": 1.671, "bond_order": 0.69, "charge": -0.89, "hydrogen_bonds_accepted": 1, "angle_from_the_leaving_atom": 80}, {"atoms": "Si2–O11", "group": "OH", "length_ang": 1.691, "bond_order": 0.67, "charge": -0.89, "hydrogen_bonds_accepted": 1, "angle_from_the_leaving_atom": 175}, {"atoms": "Si2–H14", "group": "H", "length_ang": 1.476, "bond_order": 0.87, "charge": -0.2, "angle_from_the_leaving_atom": 79}, {"atoms": "Si2–H15", "group": "H", "length_ang": 1.471, "bond_order": 0.87, "charge": -0.2, "angle_from_the_leaving_atom": 76}]}, {"point": "intermediate 2", "what": "an intermediate with the bond broken and a new group on the centre", "molecules": "C₄H₁₂N⁺ + SiH₄O₂ + H₂P⁻ + 3 H₂O", "free_energy_at_25_C_kJ_per_mol": {"ωB97M-V": -31.7, "PBE0-D3(BJ)": -29.8, "r²SCAN-D4": -30.9, "LC-ωPBE-D3(BJ)": -21.2, "ωB97M-V in C-PCM": -42.4}, "energy_without_thermal_terms_by_ωB97M-V_kJ_per_mol": -95.5, "centre": "Si2", "centre's_charge": 1.37, "centre's_neighbours": [{"atoms": "Si2–P3", "group": "PH₂, which leaves", "length_ang": 4.099, "bond_order": 0, "charge": -0.63}, {"atoms": "Si2–O1", "group": "OH", "length_ang": 1.645, "bond_order": 0.78, "charge": -0.94, "hydrogen_bonds_accepted": 0, "angle_from_the_leaving_atom": 48}, {"atoms": "Si2–O4", "group": "OH", "length_ang": 1.646, "bond_order": 0.77, "charge": -0.95, "hydrogen_bonds_accepted": 0, "angle_from_the_leaving_atom": 92}, {"atoms": "Si2–H14", "group": "H", "length_ang": 1.486, "bond_order": 0.84, "charge": -0.24, "angle_from_the_leaving_atom": 79}, {"atoms": "Si2–H15", "group": "H", "length_ang": 1.478, "bond_order": 0.89, "charge": -0.19, "angle_from_the_leaving_atom": 154}]}, {"point": "saddle 3", "what": "Between the two ends of its descents, H18 moves from O4 to P3.", "unstable_mode_per_cm": "1192i", "that_mode_mostly_changes": ["O4–H18", "P3–H18"], "free_energy_at_25_C_kJ_per_mol": {"ωB97M-V": -25.1, "PBE0-D3(BJ)": -25.9, "r²SCAN-D4": -35.2, "LC-ωPBE-D3(BJ)": -16.4, "ωB97M-V in C-PCM": -35.4}, "energy_without_thermal_terms_by_ωB97M-V_kJ_per_mol": -76.0, "centre": "Si2", "centre's_charge": 1.35, "centre's_neighbours": [{"atoms": "Si2–P3", "group": "PH₂, which leaves", "length_ang": 4.111, "bond_order": 0, "charge": -0.44}, {"atoms": "Si2–O1", "group": "OH", "length_ang": 1.656, "bond_order": 0.74, "charge": -0.95, "hydrogen_bonds_accepted": 0, "angle_from_the_leaving_atom": 109}, {"atoms": "Si2–O4", "group": "OH", "length_ang": 1.622, "bond_order": 0.86, "charge": -1.0, "hydrogen_bonds_accepted": 1, "angle_from_the_leaving_atom": 36}, {"atoms": "Si2–H14", "group": "H", "length_ang": 1.491, "bond_order": 0.85, "charge": -0.23, "angle_from_the_leaving_atom": 138}, {"atoms": "Si2–H15", "group": "H", "length_ang": 1.488, "bond_order": 0.86, "charge": -0.23, "angle_from_the_leaving_atom": 79}], "other_changing_bonds": [{"atoms": "P3–H18", "length_ang": 1.738, "bond_order": 0.53}, {"atoms": "O4–H18", "length_ang": 1.232, "bond_order": 0.4}]}, {"point": "the products' complex", "molecules": "C₄H₁₂N⁺ + SiH₃O₂⁻ + H₃P + 3 H₂O", "free_energy_at_25_C_kJ_per_mol": {"ωB97M-V": -85.6, "PBE0-D3(BJ)": -72.1, "r²SCAN-D4": -81.2, "LC-ωPBE-D3(BJ)": -75.2, "ωB97M-V in C-PCM": -92.4}, "energy_without_thermal_terms_by_ωB97M-V_kJ_per_mol": -139.6, "centre": "Si2", "centre's_charge": 1.34, "centre's_neighbours": [{"atoms": "Si2–P3", "group": "PH₃, which leaves", "length_ang": 6.18, "bond_order": 0, "charge": 0.04}, {"atoms": "Si2–O1", "group": "OH", "length_ang": 1.668, "bond_order": 0.71, "charge": -0.95, "hydrogen_bonds_accepted": 0}, {"atoms": "Si2–O10", "group": "O", "length_ang": 1.598, "bond_order": 0.96, "charge": -1.09, "hydrogen_bonds_accepted": 2}, {"atoms": "Si2–H14", "group": "H", "length_ang": 1.5, "bond_order": 0.83, "charge": -0.25}, {"atoms": "Si2–H15", "group": "H", "length_ang": 1.495, "bond_order": 0.85, "charge": -0.24}], "imaginary_modes_counted_as_real_per_cm": ["22i"]}], "barrier": {"at_25_C_kJ_per_mol": {"ωB97M-V": 53.3, "PBE0-D3(BJ)": 57.6, "r²SCAN-D4": 55.3, "LC-ωPBE-D3(BJ)": 55.4, "ωB97M-V in C-PCM": 51.4}, "range_over_the_methods_kJ_per_mol": 6.2, "that_range_as_percent_of_ωB97M-V's_barrier": 12, "by_ωB97M-V_it_runs": "from the reactants' complex to saddle 1", "its_parts_by_ωB97M-V_kJ_per_mol": {"energy_in_a_vacuum": 36.1, "the_continuum": 9.7, "zero_point_energy": 0.4, "thermal_enthalpy": -4.8, "minus_T_times_entropy": 11.9}, "the_same_rise_by_the_structures'_B3LYP-D4_kJ_per_mol": 65.9}, "rates": [{"celsius": 25, "barrier_by_ωB97M-V_kJ_per_mol": 53.3, "log10_of_the_rate_per_second_with_1_mol_per_L_of_etchant_with_its_parts_together": {"ωB97M-V": 3.5, "PBE0-D3(BJ)": 2.7, "r²SCAN-D4": 3.1, "LC-ωPBE-D3(BJ)": 3.1, "ωB97M-V in C-PCM": 3.8}}, {"celsius": 80, "barrier_by_ωB97M-V_kJ_per_mol": 54.9, "log10_of_the_rate_per_second_with_1_mol_per_L_of_etchant_with_its_parts_together": {"ωB97M-V": 4.7, "PBE0-D3(BJ)": 4.1, "r²SCAN-D4": 4.4, "LC-ωPBE-D3(BJ)": 4.4, "ωB97M-V in C-PCM": 5.0}}], "net_reaction": {"about": "That bond's reaction with the neutral reagent, between separate molecules in the continuum with no explicit water, each at 1 mol/L but for water, which is pure. Against eight measured equilibria, ωB97M-V's net reactions are 28 kJ/mol (109%) too favourable for the four in which HF replaces a borate's OH, and 6 (47%) off on average for the rest.", "smiles": "O + O[SiH2]P >> O[SiH2]O + P", "free_energy_at_25_C_kJ_per_mol": {"ωB97M-V": -88.4, "PBE0-D3(BJ)": -72.6, "r²SCAN-D4": -83.2, "LC-ωPBE-D3(BJ)": -79.0, "CCSD(T)": -85.4, "ωB97M-V in C-PCM": -93.8}, "energy_without_thermal_terms_by_ωB97M-V_kJ_per_mol": -73.3}, "starts_in_the_search": 8078, "series": ["SiH₂(OH) bound to a dopant, in which what changes is the group that leaves", "SiH₂(OH)–PH₂ with each etchant"], "structures_ang": {"the separate cluster": ["O -0.618 0.122 1.534", "Si -0.725 0.323 -0.113", "P 1.170 -0.097 -1.269", "H -0.340 -0.743 1.875", "H -1.784 -0.552 -0.681", "H -1.094 1.745 -0.291", "H 2.025 0.583 -0.359", "H 1.367 -1.383 -0.695"], "the reactants' complex": ["O 0.295 -2.212 0.100", "Si -0.905 -2.780 -0.807", "P -2.932 -2.120 0.019", "O 2.513 -1.013 -0.657", "C 0.829 2.323 0.150", "N -0.480 2.155 -0.562", "C -0.791 3.398 -1.338", "C -0.389 0.988 -1.499", "C -1.566 1.905 0.441", "O 2.748 -0.308 2.069", "O 1.870 -3.797 1.572", "O -0.011 -0.837 2.323", "H 1.655 -1.491 -0.440", "H -0.977 -4.275 -0.823", "H -0.789 -2.350 -2.235", "H -2.896 -0.813 -0.536", "H -3.687 -2.680 -1.050", "H 3.134 -1.714 -0.902", "H 0.747 3.180 0.829", "H 1.611 2.500 -0.598", "H 1.040 1.407 0.712", "H 0.012 3.565 -2.065", "H -1.749 3.256 -1.854", "H -0.855 4.239 -0.638", "H -0.150 0.094 -0.914", "H 0.404 1.189 -2.228", "H -1.355 0.869 -2.003", "H -2.513 1.782 -0.096", "H -1.321 0.995 0.999", "H -1.618 2.767 1.117", "H 2.788 -0.523 1.111", "H 1.800 -0.453 2.285", "H 1.267 -3.230 1.013", "H 2.447 -3.159 2.016", "H -0.215 -1.483 3.015", "H 0.041 -1.375 1.475"], "saddle 1": ["O 1.795 -0.413 -1.814", "Si 1.269 0.747 -2.897", "P 0.033 2.453 -2.059", "O -0.822 -0.477 -2.310", "C -0.484 0.201 1.283", "N 0.825 0.167 2.012", "C 1.735 1.222 1.457", "C 0.593 0.424 3.470", "C 1.458 -1.181 1.837", "O -2.922 0.528 -1.154", "O -3.325 -1.853 0.243", "O -0.885 -2.655 -0.877", "H 1.031 -0.956 -1.552", "H 2.593 1.404 -3.166", "H 0.841 0.241 -4.224", "H -1.010 2.396 -3.017", "H 0.748 3.496 -2.712", "H -1.118 -0.716 -3.199", "H -0.300 0.009 0.222", "H -0.932 1.193 1.417", "H -1.137 -0.573 1.701", "H 2.686 1.181 2.002", "H 1.257 2.199 1.592", "H 1.891 1.017 0.393", "H 1.559 0.398 3.987", "H -0.070 -0.358 3.860", "H 0.126 1.410 3.579", "H 1.621 -1.350 0.767", "H 2.411 -1.192 2.377", "H 0.778 -1.939 2.243", "H -2.080 0.174 -1.618", "H -2.619 1.279 -0.622", "H -3.285 -0.961 -0.173", "H -2.498 -2.272 -0.088", "H -0.862 -1.830 -1.479", "H -0.900 -3.412 -1.481"], "intermediate 1": ["O -1.276 -1.867 0.324", "Si -1.709 -1.445 1.922", "P -3.694 -0.152 1.129", "O 1.984 -0.735 2.679", "C -0.589 2.949 -1.475", "N 0.247 1.726 -1.249", "C 1.647 1.980 -1.720", "C 0.265 1.400 0.215", "C -0.334 0.575 -2.014", "O 0.972 -2.794 -0.864", "O -0.244 -2.218 2.558", "O 3.069 -1.252 0.153", "H -1.907 -1.551 -0.338", "H -2.666 -2.348 2.628", "H -1.304 -0.173 2.591", "H -3.089 0.741 0.196", "H -4.245 -0.996 0.118", "H 2.507 -1.076 3.420", "H -1.608 2.741 -1.127", "H -0.590 3.178 -2.547", "H -0.154 3.779 -0.906", "H 2.244 1.079 -1.538", "H 2.056 2.828 -1.157", "H 1.617 2.211 -2.792", "H -0.766 1.235 0.544", "H 0.864 0.495 0.364", "H 0.708 2.246 0.754", "H -1.353 0.397 -1.651", "H 0.289 -0.308 -1.841", "H -0.345 0.837 -3.078", "H 1.061 -3.726 -0.616", "H 0.153 -2.481 -0.399", "H 1.164 -1.305 2.657", "H -0.073 -3.115 2.233", "H 2.353 -1.808 -0.230", "H 2.744 -1.045 1.058"], "saddle 2": ["O -1.011 -2.056 0.206", "Si -1.340 -1.932 1.840", "P -3.851 -0.559 0.660", "O 2.180 -0.747 2.688", "C -0.959 2.936 -1.268", "N 0.033 1.833 -1.055", "C 1.409 2.320 -1.399", "C 0.000 1.404 0.381", "C -0.318 0.670 -1.934", "O 1.327 -2.533 -1.135", "O 0.097 -2.538 2.495", "O 3.216 -0.860 0.077", "H -1.764 -1.671 -0.288", "H -2.407 -2.838 2.309", "H -1.334 -0.590 2.442", "H -3.386 0.497 -0.183", "H -4.391 -1.306 -0.433", "H 2.792 -1.051 3.375", "H -1.957 2.558 -1.019", "H -0.918 3.243 -2.320", "H -0.693 3.775 -0.614", "H 2.118 1.503 -1.226", "H 1.645 3.175 -0.754", "H 1.418 2.622 -2.453", "H -1.013 1.063 0.615", "H 0.720 0.590 0.519", "H 0.270 2.264 1.006", "H -1.318 0.317 -1.659", "H 0.421 -0.122 -1.775", "H -0.302 1.007 -2.977", "H 1.535 -3.471 -1.009", "H 0.481 -2.391 -0.647", "H 1.462 -1.424 2.666", "H 0.379 -3.428 2.232", "H 2.570 -1.456 -0.364", "H 2.892 -0.800 1.003"], "intermediate 2": ["O -1.267 -1.957 -3.412", "Si -0.549 -2.767 -2.173", "P -1.520 1.179 -2.705", "O 1.046 -2.404 -1.992", "C -0.706 0.378 0.851", "N -0.066 -0.387 1.972", "C 0.348 0.563 3.053", "C 1.140 -1.116 1.459", "C -1.049 -1.377 2.522", "O 1.641 0.215 -2.088", "O 0.243 3.516 -1.179", "O 2.409 2.136 -0.231", "H -0.353 3.890 -0.511", "H -1.274 -2.476 -0.909", "H -0.612 -4.209 -2.495", "H -2.593 1.197 -1.768", "H -2.231 1.876 -3.723", "H 1.306 -1.444 -1.934", "H -0.998 -0.330 0.070", "H -1.587 0.899 1.244", "H 0.021 1.096 0.460", "H 0.806 -0.012 3.867", "H 1.072 1.273 2.634", "H -0.542 1.093 3.412", "H 1.592 -1.666 2.293", "H 0.822 -1.805 0.670", "H 1.846 -0.381 1.057", "H -0.567 -1.930 3.337", "H -1.922 -0.829 2.895", "H -1.342 -2.059 1.716", "H 0.769 0.605 -2.310", "H -1.421 -0.968 -3.261", "H -0.314 2.836 -1.661", "H 1.623 2.681 -0.490", "H 2.250 1.894 0.694", "H 1.981 0.791 -1.363"], "saddle 3": ["O 1.815 1.406 1.739", "Si 2.847 1.629 0.462", "P 1.285 -0.229 -2.855", "O 2.099 1.894 -0.952", "C -1.621 -2.464 1.811", "N -0.897 -1.713 0.735", "C 0.579 -1.929 0.882", "C -1.200 -0.251 0.853", "C -1.344 -2.211 -0.607", "O -0.442 2.955 1.732", "O -1.799 1.024 -2.456", "O -0.387 3.000 -0.980", "H -2.302 0.431 -1.877", "H 3.737 2.787 0.764", "H 3.665 0.387 0.431", "H 2.253 -0.065 -3.884", "H 1.871 -1.406 -2.313", "H 1.825 0.965 -1.714", "H -2.697 -2.292 1.691", "H -1.390 -3.530 1.707", "H -1.281 -2.091 2.784", "H 1.093 -1.371 0.091", "H 0.888 -1.562 1.867", "H 0.785 -3.002 0.789", "H -0.892 0.089 1.847", "H -0.641 0.285 0.079", "H -2.278 -0.106 0.715", "H -1.115 -3.281 -0.675", "H -2.424 -2.043 -0.697", "H -0.805 -1.654 -1.382", "H 1.025 2.001 1.799", "H -0.318 3.869 2.030", "H -1.001 0.504 -2.701", "H -0.937 2.335 -1.451", "H -0.529 3.014 0.744", "H 0.532 2.626 -1.007"], "the products' complex": ["O 2.426 -1.042 1.223", "Si 2.966 -1.482 -0.293", "P -0.911 2.752 -2.581", "O 0.320 -1.165 -2.932", "C -1.158 -2.060 0.578", "N -1.518 -0.703 1.105", "C -0.901 0.348 0.233", "C -3.008 -0.543 1.102", "C -1.001 -0.559 2.505", "O 2.430 -0.563 -1.485", "O 2.169 2.005 -1.083", "O 2.197 1.683 1.604", "H -1.497 1.594 -3.155", "H 4.465 -1.484 -0.242", "H 2.527 -2.906 -0.403", "H -1.175 3.598 -3.689", "H -2.064 3.129 -1.845", "H 1.115 -0.934 -2.356", "H -1.625 -2.817 1.218", "H -0.068 -2.161 0.598", "H -1.530 -2.143 -0.450", "H -1.308 0.238 -0.778", "H 0.183 0.201 0.223", "H -1.152 1.334 0.642", "H -3.251 0.456 1.482", "H -3.367 -0.659 0.073", "H -3.442 -1.315 1.748", "H 0.088 -0.676 2.487", "H -1.273 0.437 2.875", "H -1.460 -1.336 3.127", "H -0.307 -0.443 -2.788", "H 2.264 1.014 -1.274", "H 1.309 2.260 -1.463", "H 2.170 1.910 0.636", "H 2.386 -0.074 1.419", "H 3.002 2.106 1.939"]}, "run_times": ["search by a learned potential (OrbMol-v2) plus a model of solvation (36 atoms): 1,199 s on 32 vCPUs (AMD EPYC).", "convergence of saddles, with the descents to their ends, by B3LYP-D4 in C-PCM water, in PySCF, 5 runs (36 atoms): 1,379 to 3,865 s each on 16 vCPUs (AMD EPYC, Intel Xeon).", "relaxation of the lowest candidates by B3LYP-D4 in C-PCM water, in PySCF, 4 runs (36 atoms): 673 to 1,795 s each on 16 vCPUs (AMD EPYC, Intel Xeon).", "vibrations by B3LYP-D4 in C-PCM water, in PySCF, 7 runs (36 atoms): 985 to 1,801 s each on 32 vCPUs (AMD EPYC, Intel Xeon).", "def2-TZVPD single points in PySCF, in four functionals in SMD water, and in ωB97M-V also in C-PCM and a vacuum, 9 runs (36 atoms): 964 to 1,365 s each on 8 vCPUs (AMD EPYC, Intel Xeon).", "search by a learned potential (OrbMol-v2) plus a model of solvation, 4 runs (3 to 8 atoms): 10 to 135 s each on 4 vCPUs (AMD EPYC).", "relaxation of the lowest candidates by B3LYP-D4 in C-PCM water, in PySCF, 4 runs (3 to 8 atoms): 14 to 89 s each on 4 vCPUs (AMD EPYC, Intel Xeon).", "vibrations by B3LYP-D4 in C-PCM water, in PySCF, 4 runs (3 to 8 atoms): 7 to 70 s each on 4 vCPUs (AMD EPYC, Intel Xeon).", "search by a learned potential (OrbMol-v2) plus a model of solvation (28 atoms): 2,044 s on 16 vCPUs (AMD EPYC).", "relaxation of the lowest candidates by B3LYP-D4 in C-PCM water, in PySCF (28 atoms): 419 s on 8 vCPUs (AMD EPYC).", "vibrations by B3LYP-D4 in C-PCM water, in PySCF (28 atoms): 659 s on 16 vCPUs (AMD EPYC).", "def2-TZVPD single points in PySCF, in four functionals in SMD water, and in ωB97M-V also in C-PCM and a vacuum, 5 runs (3 to 28 atoms): 18 to 758 s each on 4 vCPUs (AMD EPYC, Intel Xeon)."]}